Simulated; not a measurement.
{"formula": "Y6MgS8", "space_group": "Fm-3m", "property": "band gap", "method": {"name": "HSE06, without phonons or spin–orbit coupling", "program": "dft", "known_error": "In our tests HSE06 closed several narrow gaps, of up to 0.3 eV, and an optical one of 0.75 eV. A zero can also be false where the real crystal has a lower symmetry."}, "notes": ["The calculation keeps the crystal's symmetry, so it could miss a gap that needs orbitals or charges to order, or atoms to pair."], "values": {"band_gap_eV": 0.0}, "structure": {"cell": {"a": 10.99}, "sites": [["Y", "24d", 0, 0.25, 0.25], ["Mg", "4a", 0, 0, 0], ["S", "8c", 0.25, 0.25, 0.25], ["S", "24e", 0.2405, 0, 0]], "relaxed_in": "r²SCAN", "starting_structure": "a calculated one from the Alexandria database"}, "ground_state": {"method": "r²SCAN", "program": "dft", "energy_above_hull_meV_per_atom": 0, "band_gap_eV": 0.0, "magnetic_order": "none"}, "run_times": {"this_property": ["HSE06 single point with band energies (15 atoms, 4×4×4 k-mesh, bands at 4 k-points): 84 s on 16 vCPUs (AMD EPYC)."]}}